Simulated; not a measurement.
{"formula": "Pt3Tl2", "space_group": "P6_3/mmc", "property": "relaxed structure and formation energy", "method": {"name": "r²SCAN", "program": "our DFT code", "known_error": "On alloys and other crystals with few anions or none in our tests, it missed measured formation enthalpies by 0.05 eV per atom and volumes by 1.5% on average. Its competing phases and elements may have used any of our builds. Put on one zero, their energies agreed within 0.13 meV per atom in nine of ten, but about one magnetic run in fifty ended in another state."}, "notes": ["A learned potential took the relaxation's first steps, and DFT finished it. No distortion of lower symmetry was looked for, except any that an order of spins or orbitals brings, so the crystal may be unstable against one.", "The values with spin–orbit coupling rest on a further run, with no atom moved. All the others leave it out. In our tests on six compounds, our DFT code and VASP differed by 0.01 eV per atom on average in the coupling's effect on the formation energy.", "The hull is built from a list of measured and predicted phases of these elements, in the same method. Most of those were relaxed by a learned potential and then loosely by DFT, which in a few left the potential's cell as it was.", "In our tests the cohesive energies of 22 transition metals missed by 0.4 eV per atom on average, and a compound carries its elements' errors in proportion.", "Without spin–orbit coupling, which lowers free atoms of Tl, Pb, Bi and Po, the cohesive energy is too high.", "The states at the Fermi level are averaged over about 0.1 eV.", "A label such as Tl1 counts that element's sites, in the structure's order.", "The formation energy is relative to fcc Pt and hcp Tl.", "Our list of phases has no other structure of this formula, so none was compared."], "values": {"formation_energy_eV_per_atom": -0.158, "energy_above_hull_meV_per_atom": 0, "cohesive_energy_eV_per_atom": 4.4, "band_gap_eV": 0.0, "states_at_fermi_level_per_eV_per_atom": 0.1, "unenhanced_sommerfeld_coefficient_mJ_per_K2_per_mol_of_atoms": 0.24, "density_g_per_cm3": 16.8, "volume_Å3_per_atom": 19.64, "magnetic_order": "none", "formation_energy_with_spin_orbit_eV_per_atom": -0.119, "band_gap_with_spin_orbit_eV": 0.0, "states_at_fermi_level_with_spin_orbit_per_eV_per_atom": 0.1, "dimensions_of_bonding": 3, "is_polar": false, "nearest_neighbours_Å": {"Pt–Tl": 2.81}, "neighbours": {"Pt": "5 Tl at 2.81 to 3.00 Å and 6 Pt (2 at 2.83, 2 at 2.86 and 2 at 2.93 Å)", "Tl1": "6 Pt at 2.81 Å and 3 Tl at 3.28 Å", "Tl2": "6 Pt at 2.82 Å and 3 Tl at 3.28 Å", "Tl3": "9 Pt (6 at 2.85 and 3 at 3.00 Å)"}, "lowest_mixture_of_other_formulas": [{"formula": "PtTl", "space_group": "P6_3/mmc", "share_of_atoms": 0.8, "formation_energy_eV_per_atom": -0.188, "structure_is_from": "OQMD"}, {"formula": "Pt", "share_of_atoms": 0.2}], "energy_above_that_mixture_meV_per_atom": -7}, "measured": ["Measured at an unlisted temperature: a = 5.645 Å and c = 13.851 Å (Bhan et al., Journal of the Less-Common Metals 16, 415, 1968; COD 1523249). The relaxed volume is 2.8% larger. In the measured cell, the relaxed fractional coordinates put every atom within 0.02 Å of its measured place.", "The measured Debye temperature is 218 K, from the low-temperature heat capacity, on a single crystal (McGuire et al., arXiv:2305.06491, 2023).", "The measured resistivity is 120 μΩ cm, in the basal plane, at 300 K, by four-probe measurement, on a single crystal (McGuire et al., arXiv:2305.06491, 2023).", "The measured Sommerfeld coefficient is 0.52 ± 0.05 mJ/K² per mole of formula units, from the low-temperature heat capacity, on a single crystal (McGuire et al., arXiv:2305.06491, 2023).", "Measured: Sommerfeld coefficient 0.104 mJ/(K² mol of atoms) (give or take 0.05, from the low-temperature heat capacity, on a single crystal).", "Measured: band gap 0 eV (hexagonal Pt3Tl2 type, metallic, no gap).", "Measured: volume 19.11 Å³/atom (diffraction)."], "structure": {"cell": {"a": 5.688, "c": 14.02}, "sites": [["Pt", "12k", 0.166, 0.332, 0.0866], ["Tl", "2b", 0, 0, 0.25], ["Tl", "2c", "1/3", "2/3", 0.25], ["Tl", "4f", "1/3", "2/3", 0.592]], "relaxed_in": "r²SCAN", "before_relaxation": {"source": "a measured one from the Crystallography Open Database", "space_group": "P6_3/mmc", "cell": {"a": 5.645, "c": 13.851}, "sites": [["Pt", "12k", 0.1666, 0.3332, 0.0875], ["Tl", "2b", 0, 0, 0.25], ["Tl", "2c", "1/3", "2/3", 0.25], ["Tl", "4f", "1/3", "2/3", 0.5913]]}}, "notes_on_the_results": {"notes": ["The relaxed crystal is itself among the listed phases, one from the Materials Project, and the Materials Project or the COD lists a sample in its space group.", "No lower state came from starting with parallel spins.", "It has no gap, as the valence and conduction bands overlap, by at least 0.68 eV.", "With spin–orbit coupling it has no gap, as the valence and conduction bands overlap by at least 0.34 eV. Without it there is none, as they overlap by at least 0.68 eV. The two overlaps come from different k-points, so a change in them needn't all be the coupling's."]}, "run_times": {"relaxation_and_ground_state": ["Our DFT code, r²SCAN single point, 2 runs (20 atoms): 13 s (108 k-points, light settings) and 21 s (32 k-points, spin-polarised) on 4 vCPUs (AMD EPYC).", "Our DFT code, r²SCAN single point, 3 runs (20 atoms): from 9 s (108 k-points, spin-polarised, light settings) to 11 s (324 k-points) on 16 vCPUs (AMD EPYC), summing to 31 s.", "Our DFT code, r²SCAN relaxation (20 atoms, 147 k-points, 5 steps): 13 s on 16 vCPUs (AMD EPYC).", "Our DFT code, r²SCAN single point with band energies, 2 runs (20 atoms, 147 k-points): 17 s (bands at 71 k-points) and 63 s (bands at 187 k-points) on 16 vCPUs (AMD EPYC).", "Our DFT code, r²SCAN single point with band energies, 2 runs (20 atoms, 147 k-points): 22 s (bands at 6 k-points) and 26 s (bands at 9 k-points) on 4 vCPUs (AMD EPYC).", "Our DFT code, r²SCAN single point with density of states (20 atoms, 50 k-points, 400-point k-mesh for the density of states): 12 s on 16 vCPUs (AMD EPYC).", "Our DFT code, r²SCAN+SOC single point with density of states (20 atoms, 50 k-points, 400-point k-mesh for the density of states): 42 s on 16 vCPUs (AMD EPYC).", "Our DFT code, r²SCAN+SOC single point with band energies (20 atoms, 50 k-points, bands at 13 k-points): 26 s on 16 vCPUs (AMD EPYC).", "Together these used 60 vCPU-minutes."]}}